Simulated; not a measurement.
{"formula": "CsBi2S4", "space_group": "P-1", "property": "electric field gradients and quadrupole couplings", "method": {"name": "r²SCAN+rVV10", "program": "dft", "known_error": "In our tests on 74 crystals, 83 quadrupole couplings of various elements lay typically 10% from the measured ones, and within 25% four times in five, though small ones can be far off."}, "notes": ["The gradients are for atoms at rest. Vzz is the tensor's principal value of largest size. A coupling is the size of eQVzz/h, for the isotope's tabulated quadrupole moment Q (Stone, IAEA, INDC(NDS)-0833, 2021, and for Bi arXiv:2503.19488). A site's number counts its element's sites in the structure's order. The gradients are calculated with harder PAW data than usual, which can change the gradients at elements other than Bi by about a tenth.", "Spin–orbit coupling is left out, which can move the gradients at and beside Bi. In our tests it moved some heavy elements' by next to nothing, and Bi's in Bi₂Se₃ by over half.", "The remaining notes are on the crystal's structure and ground state.", "Without spin–orbit coupling, the gap in r²SCAN+rVV10 of a compound of Pb, Bi or Po can be far wider than the real one, as it is in PbTe and Bi₂Te₃.", "With spin–orbit coupling a gap in r²SCAN+rVV10 is usually too narrow, so it needn't be nearer the real one than the gap without."], "caution": "The crystal's structure or ground state is in some doubt; see the notes after the results.", "values": {"sites": {"Cs": {"Vzz_1e21_V_per_m2": 7.75, "asymmetry": 0.24, "isotope": "133Cs", "quadrupole_coupling_size_MHz": 0.643, "highest_NQR_line_MHz": 0.137}, "Bi1": {"Vzz_1e21_V_per_m2": 15.8, "asymmetry": 0.72, "Vzz_axis": "along a (towards a neighbouring S)", "isotope": "209Bi", "quadrupole_coupling_size_MHz": 161, "highest_NQR_line_MHz": 25.7}, "Bi2": {"Vzz_1e21_V_per_m2": -30.3, "asymmetry": 0.47, "Vzz_axis": "towards a neighbouring S", "isotope": "209Bi", "quadrupole_coupling_size_MHz": 309, "highest_NQR_line_MHz": 50.6}, "S1": {"Vzz_1e21_V_per_m2": -6.88, "asymmetry": 0.73, "isotope": "33S", "quadrupole_coupling_size_MHz": 11.5, "highest_NQR_line_MHz": 6.27}, "S2": {"Vzz_1e21_V_per_m2": 6.27, "asymmetry": 0.49, "isotope": "33S", "quadrupole_coupling_size_MHz": 10.5, "highest_NQR_line_MHz": 5.47}, "S3": {"Vzz_1e21_V_per_m2": -10.3, "asymmetry": 0.71, "isotope": "33S", "quadrupole_coupling_size_MHz": 17.3, "highest_NQR_line_MHz": 9.36}, "S4": {"Vzz_1e21_V_per_m2": 25.1, "asymmetry": 0.44, "isotope": "33S", "quadrupole_coupling_size_MHz": 42.1, "highest_NQR_line_MHz": 21.7}}}, "structure": {"cell": {"a": 5.672, "b": 7.013, "c": 11.202, "alpha": 85.52, "beta": 90.24, "gamma": 66.49}, "sites": [["Cs", "2i", 0.1594, 0.1886, 0.0613], ["Bi", "2i", 0.1528, 0.1933, 0.5678], ["Bi", "2i", 0.4433, 0.6028, 0.6949], ["S", "2i", -0.0255, 0.56, 0.6729], ["S", "2i", 0.3465, 0.8029, 0.4545], ["S", "2i", 0.2642, 0.9636, 0.777], ["S", "2i", 0.4489, 0.5924, 0.0719]], "relaxed_in": "r²SCAN+rVV10", "starting_structure": "a guess, made by putting other elements into another crystal's structure, and relaxing or resizing it with learned potentials"}, "ground_state": {"method": "r²SCAN+rVV10", "program": "dft", "energy_above_hull_meV_per_atom": 27, "magnetic_order": "none"}, "notes_on_the_results": {"notes": ["By Löwdin's projections, Bi1's p orbital along the axis of Vzz holds 0.70 electrons, and the two across it 0.73 each on average; Bi2's p orbital along the axis of Vzz holds 0.76 electrons, and the two across it 0.72 each on average. These counts move charge from anions to cations, so they compare only between sites with like neighbours, and to about 0.03 electron. In our tests an imbalance of under 0.2 electron followed the gradient poorly.", "The remaining notes are on the crystal's structure and ground state.", "The crystal's relaxation moved far from the starting structure."]}, "run_times": {"this_property": ["r²SCAN+rVV10 single point with electric field gradients (14 atoms, 120 k-points, 800 eV cutoff): 27 s on 16 vCPUs (AMD EPYC).", "r²SCAN+rVV10 single point (14 atoms, 120 k-points): 20 s on 16 vCPUs (Intel Xeon).", "Together these used 13 vCPU-minutes."]}}